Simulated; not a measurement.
{"property": "binding of a point defect to a dislocation", "host": "GaSb", "host_structure": "zinc-blende", "dislocation": "30° Shockley partial", "burgers_vector": "1/6⟨112⟩, 2.50 Å long", "line": "⟨110⟩", "glide_plane": "{111}", "core": "Sb core", "form": "glide set, with its core atoms paired along the line", "defect": "Si in place of Ga", "series": ["Substitutes for Ga, and its vacancy, at the 30° Shockley partial (Sb core) in GaSb, by defect", "Si in place of Ga at the dislocations of GaSb, by dislocation"], "definition": "The defect's energy in the perfect crystal less that at its best place found at the core, each over the same cell without it, so that a positive value means attraction. The defect is defined by the atoms added and removed, and may take any shape. The main value has the Fermi level at the middle of each method's own gap, and on each side the charge that HSE06 makes stable there, among those found. The cores' own bands keep their filling.", "cell": "A periodic cell of 576 atoms, 17.3 Å long along the line, has two straight dislocations of opposite sign, joined by a ribbon of intrinsic stacking fault. Each lies 21 Å from the nearest other, and the cell was strained to cancel its mean stress, except along the line. The two cores are chemically unlike, and can carry opposite charges, which shifts each one's electrostatic potential. One dislocation takes the defect.", "method": "Plane-wave PAW DFT in our DFT code, at 0 K, with no vibrations or spin–orbit coupling. Every run has a cutoff of 330 eV (the middle of its fade, and below the program's default for many elements), with our DFT code's larger frozen core for Sb, and Gaussian smearing of 0.01 eV. r²SCAN relaxed the structures, at its own lattice. The values in HSE06 and a dielectric-dependent r²SCAN hybrid (6.4% exact exchange, which is 1/ε∞ in r²SCAN) are single points on those. Each supercell's energy follows our DFT code's search for lower electronic states, magnetic ones included. The reference is a perfect supercell of 576 atoms with the same length along the line. Forces are under 0.02 eV/Å, at the k-point (¼, ¼, ¼). Charged cells have Kumagai and Oba's correction, with r²SCAN's static permittivity (a mean of 16.8), and the two cells are aligned by the potential at the atoms farthest from the cores. A charge counts only where our own test finds its carriers bound to the defect, and not spread through the cell or along a core. A carrier that only a hybrid's own relaxation would trap is missed.", "search": "At the core the learned potential PET-MAD made 68 relaxations, from unlike sites and from random leaps. At each charge of the main search another learned potential relaxed 48 starts. DFT relaxed 27 structures: the lowest of those and some sites picked for their strain or bonding, and at other charges its own lowest and some with a bond opened. The perfect crystal was searched likewise, with 5 in DFT.", "known_errors": "This kind of calculation missed its small check against measurements. In Si, r²SCAN binds neutral O 44% and neutral B 90% more strongly than measured, and neutral Au 53% more weakly, though measurements average over sites. A weaker check of sites, mostly against images of nitride alloys, passed with 9 of 10: in eight cases in GaN, AlN and diamond (four from one experiment) r²SCAN puts the solute on the observed side of the core, as its size alone would, and in GaN it picks the dislocation that gathers more Al, but not the one that gathers more Mg. Binding energies in other hosts, and the charge levels, are unchecked. In 15 repeats, a cell with 1.8 times the atoms changed r²SCAN's binding by 0.025 eV (3%) on average, and by up to 0.08 eV (20%) for a charged dopant in GaAs. In 5, a longer line changed it by 0.016 eV (1%) on average. In 29 random cases, two searches from different seeds, one twice as wide and neither with exchanges of atoms, gave main values within 0.05 eV in 25. For a vacancy and an interstitial in SiC they differed by 0.6 and 0.7 eV (19 and 66%). In 6 cases the energy at some charge differed by over 0.1 eV, so the other charges and the levels are less sure. On 67 bindings in 14 semiconductors, r²SCAN in VASP differed by 0.024 eV (2%) on average, and at most by 0.18 eV (43%), for Cu in InP. That leaves out five in which VASP ended in another spin state, and those in which it gave no value. In 58 tests of r²SCAN, PBEsol and RPBE on small cells, these settings gave forces within 0.5% of those at 600 eV with the default cores.", "doubts": ["A charged defect's binding here includes the electrostatic potential of a charged line, which depends on the distance to the other core, and in a real crystal on its screening.", "Some of these results are doubtful; see the notes after them."], "charge": {"at_the_core": 1, "in_the_perfect_crystal": 1}, "binding_energy_eV": {"r²SCAN": 0.05, "HSE06": 0.06, "dielectric-dependent r²SCAN hybrid": 0.05}, "agreement": "All find attraction. They span 0.01 eV, or 19% of their mean size.", "by_charge": {"+1": {"r²SCAN at the core": "4 Sb at 2.58–2.62 Å, 0.0 μB", "r²SCAN in the perfect crystal": "4 Sb at 2.63 Å, 0.0 μB", "binding_eV": {"r²SCAN": 0.05, "HSE06": 0.06}}, "0": {"r²SCAN at the core": "4 Sb at 2.57–2.63 Å, 1.0 μB, and metastable, as freeing carriers to a band gains 0.06 eV", "r²SCAN in the perfect crystal": "leaves electrons in a band"}, "−1": {"r²SCAN at the core": "4 Sb at 2.56–2.66 Å, 0.0 μB", "r²SCAN in the perfect crystal": "3 Sb + 3 Ga at 2.62–3.19 Å, 0.0 μB, and metastable, as freeing carriers to a band gains 1.23 eV"}, "−2": {"r²SCAN at the core": "4 Sb at 2.60–2.70 Å, 1.0 μB, but not stable while the clean core is neutral, so the core itself may hold these carriers", "r²SCAN in the perfect crystal": "not calculated"}, "−3": {"r²SCAN at the core": "4 Sb at 2.60–2.69 Å, 0.0 μB, but not stable while the clean core is neutral, so the core itself may hold these carriers", "r²SCAN in the perfect crystal": "not calculated"}}, "charge_levels": {"about": "Transitions between the charges that count, in eV above the perfect crystal's valence edge, so with no shallow, hydrogen-like ones. HSE06 has only the charges that r²SCAN makes stable in or near its gap, at the core or in the crystal. The core's are given only within the window in which the clean core stays neutral, as judged by the clean array's bands and by opening a bond to trap two carriers.", "r²SCAN": {"crystal's_gap": 0.42, "in_the_perfect_crystal": "none found", "window": [0.09, 0.36], "at_the_core": {"+1/−1": 0.27}, "binding_eV_with_the_Fermi_level_at_the_window's_ends": [0.05, 0.23]}, "HSE06": {"crystal's_gap": 0.78, "in_the_perfect_crystal": "none found", "window": [0.1, 0.65], "at_the_core": {"+1/−1": 0.48}, "binding_eV_with_the_Fermi_level_at_the_window's_ends": [0.06, 0.39]}}, "by_place": {"about": "r²SCAN's binding at each unlike place that it relaxed, with the charge +1 there and in the perfect crystal. It leaves out 1 where the defect didn't hold that charge or the other dislocation changed, which may be lower.", "columns": ["x from the core's middle (Å)", "y", "the clean site's volume (% over the crystal's)", "nearest atoms", "binding (eV)"], "rows": [[1.1, -7.3, -2.6, "4 Sb at 2.58–2.62 Å", 0.05], [6.0, -0.1, -1.3, "4 Sb at 2.58–2.64 Å", 0.0], [-8.9, -10.7, 0.1, "4 Sb at 2.62–2.63 Å", -0.01, "between the dislocations"], [-0.1, -3.8, 0.0, "4 Sb at 2.61–2.62 Å", -0.05], [-2.5, -0.1, 0.0, "4 Sb at 2.58–2.66 Å", -0.07], [2.2, -0.1, -0.8, "4 Sb at 2.59–2.66 Å", -0.08], [2.1, -0.1, 7.4, "4 Sb at 2.64–2.67 Å", -0.25]]}, "structures_in_r²SCAN": {"about": "Of the main states. Atoms are given in Å from the guest, with z along the line, and at the core y normal to {111}. The crystal's nearest neighbours are 2.66 Å apart. A Löwdin charge depends on its basis, and suits only a comparison of the two places.", "clean_core": {"period_ang": 8.67, "in_8.67_ang_of_line": {"rings_of_3_4_5_or_7_atoms": {"5": 3}, "atoms_without_their_four_usual_neighbours": {"Sb bonded to 3 Ga and 1 Sb": 2}}, "shortest_and_longest_bonds_ang": {"Ga–Sb": [2.61, 2.76], "Sb–Sb": [2.93, 2.93]}, "least_and_greatest_bond_angle_deg": [92, 123]}, "at_the_core": {"ang_from_the_core's_middle": 7.4, "side": "the extra half-plane's (compressed)", "clean_site's_Voronoi_volume_percent_over_the_crystal's": -2.6, "clean_site's_neighbours": {"Sb": 4}, "electron's_potential_energy_at_the_clean_site_over_the_far_atoms'_eV": -0.01, "nearest_atoms": "4 Sb at 2.58–2.62 Å", "ang_off_its_site": 0.03, "host_atoms_that_moved_over_0.3_bonds": 0, "Lowdin_charge_e": 0.02, "moment_added_to_the_cell_muB": 0.0, "charge_correction_eV": 0.04, "atoms": ["Si 0.00 0.00 0.00", "Sb 0.01 2.58 0.01", "Sb 1.22 -0.77 2.16", "Sb -2.50 -0.78 0.13", "Sb 1.22 -0.77 -2.19", "Ga 1.23 -3.44 2.13", "Ga 3.72 0.15 2.01", "Ga -2.50 -3.43 0.10", "Ga 1.23 -3.44 -2.20", "Ga -3.77 0.09 -2.03", "Ga -1.31 3.53 -2.07", "Ga -1.28 3.53 2.14", "Ga -0.08 0.16 -4.34", "Ga -0.08 0.16 4.35", "Ga 3.73 0.15 -2.30", "Ga 2.46 3.64 -0.20", "Ga -3.77 0.10 2.34"]}, "in_the_perfect_crystal": {"nearest_atoms": "4 Sb at 2.63 Å", "ang_off_its_site": 0.0, "host_atoms_that_moved_over_0.3_bonds": 0, "Lowdin_charge_e": 0.02, "moment_added_to_the_cell_muB": 0.0, "charge_correction_eV": 0.04, "atoms": ["Si 0.00 0.00 0.00", "Sb 0.00 2.63 0.00", "Sb -2.48 -0.88 0.00", "Sb 1.24 -0.88 2.15", "Sb 1.24 -0.88 -2.15", "Ga 1.24 -3.56 2.15", "Ga 1.24 -3.56 -2.15", "Ga 3.77 0.02 -2.15", "Ga 3.77 0.02 2.15", "Ga -1.27 3.53 -2.19", "Ga -1.27 3.53 2.19", "Ga -3.75 0.02 -2.19", "Ga -3.75 0.02 2.19", "Ga 2.53 3.53 0.00", "Ga -2.48 -3.56 0.00", "Ga -0.03 0.02 -4.34", "Ga -0.03 0.02 4.34"]}}, "notes_on_the_results": {"doubts": ["Our DFT code warned of gap_may_close in HSE06 and the dielectric-dependent r²SCAN hybrid."]}, "run_times": ["r²SCAN relaxation of the host alone in the dipole's cell, with a search for lower electronic states, in our DFT code (576 atoms): 65 s on one H100.", "a search of a defect's sites and shapes, with the learned potential PET-MAD, 2 runs (576 atoms): 212 to 220 s each on 16 vCPUs (AMD EPYC).", "r²SCAN relaxation of the defect in the dipole's cell, with a search for lower electronic states, in our DFT code, 27 runs (576 atoms): 60 to 148 s each on one H100.", "relaxations with a learned potential, and not DFT, 8 runs (576 atoms): 2 to 11 s each on one shared H100.", "r²SCAN relaxation of the host after the guest has left, in the dipole's cell, with a search for lower electronic states, in our DFT code, 6 runs (576 atoms): 61 to 76 s each on one H100.", "HSE06 single point of the defect in the dipole's cell, with a search for lower electronic states, in our DFT code, 3 runs (576 atoms): 141 to 167 s each on one H100.", "HSE06 single point of the host alone in the dipole's cell, with a search for lower electronic states, in our DFT code (576 atoms): 136 s on one H100.", "r²SCAN relaxation of carriers that the clean core traps, in the dipole's cell, with a search for lower electronic states, in our DFT code, 2 runs (576 atoms): 65 to 72 s each on one H100.", "HSE06 single point of carriers that the clean core traps, in the dipole's cell, with a search for lower electronic states, in our DFT code (576 atoms): 144 s on one H100.", "dielectric-dependent r²SCAN hybrid single point of the defect in the dipole's cell, with a search for lower electronic states, in our DFT code (576 atoms): 175 s on one H100.", "dielectric-dependent r²SCAN hybrid single point of the host alone in the dipole's cell, with a search for lower electronic states, in our DFT code (576 atoms): 178 s on one H100.", "r²SCAN relaxation of the host alone in the perfect supercell, with a search for lower electronic states, in our DFT code (576 atoms): 57 s on one H100.", "r²SCAN relaxation of the defect in the perfect supercell, with a search for lower electronic states, in our DFT code, 5 runs (576 atoms): 60 to 206 s each on one H100.", "HSE06 single point of the defect in the perfect supercell, with a search for lower electronic states, in our DFT code (576 atoms): 142 s on one H100.", "HSE06 single point of the host alone in the perfect supercell, with a search for lower electronic states, in our DFT code (576 atoms): 136 s on one H100.", "dielectric-dependent r²SCAN hybrid single point of the defect in the perfect supercell, with a search for lower electronic states, in our DFT code (576 atoms): 177 s on one H100.", "dielectric-dependent r²SCAN hybrid single point of the host alone in the perfect supercell, with a search for lower electronic states, in our DFT code (576 atoms): 161 s on one H100."]}